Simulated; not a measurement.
{"material": "amorphous Sn₇₃Hf₂₇ oxide", "family": "amorphous oxide semiconductors", "design": {"base": "Sn", "second": "Hf", "second_percent": 27, "third": null, "third_percent": 0, "fourth": null, "fourth_percent": 0}, "nominal_atomic_percent": {"Hf": 9.0, "O": 66.67, "Sn": 24.33}, "method": "The learned potential PET-MAD-S 1.6 cooled 6 melts of about 100 atoms (starting temperature 3700 to 4400 K) at 81 to 250 K/ps, with its pressure corrected to DFT's, to 45% of their starting temperature, and then to 300 K in a few ps. r²SCAN+rVV10 then relaxed each glass's atoms and volume at 0 K. Springs kept the hot anions from pairing. So fast a quench leaves more disorder than a real glass has, and the composition may really crystallise or unmix. VASP then calculated the cells in r²SCAN+rVV10 at one k-point, without spin. A cell counts as relaxed if no force is over 0.15 eV/Å. A learned potential proposes how the ions follow a strain or a field, and directions in which it slides are pinned. That can leave one cell's modulus a fifth too high. The moduli are Voigt's averages, an upper bound. Neighbours are counted within 1.32 times the cation's usual distance to its three nearest anions, and their means are over the cations. The mean bond length averages each kind of bond's median. The formation energy is from the elements' crystals and molecules, whose runs had their own cutoff and k-meshes, with no correction. The electrons' responses are plain r²SCAN's. ε∞ is from our DFT code, by perturbation theory on a 3×3×3 mesh, with the cells as VASP had relaxed them. The ions' part of κ is VASP's, with Born charges from a finite field at one k-point. The spectrum is VASP's, of independent electrons on a 3×3×3 mesh, with the empty bands raised by HSE06's shift. Tauc's line is fitted where α is 30,000 to 200,000 per cm, and no gap is given where it ends well below the cells' lowest transitions. The index is at 633 nm, from our DFT code's ε∞, with that spectrum's dispersion.", "check_against_measurements": {"summary": "Against measurements on dense films and bulk glasses of oxides and oxynitrides, this method's mean error, and its root-mean-square error in a change, were: density 1% low and 5% (45 cases); Young's modulus 18% low and 21% (29 cases); index 1% high and 3% (34 cases); dielectric constant κ 3% low and 37% (76 cases); Tauc gap 13% low and 23% (31 cases, and 1 with no value). Over amorphous materials of all sorts, they were 1% high and 2% for 50 bond lengths, and 1% high and 13% for 53 coordination numbers. No formation energy or thermal conductivity was compared. Those cases had ε∞ from VASP's finite field at one k-point, so the index and κ with our DFT code's ε∞ haven't been compared with measurements.", "properties": {"density": {"bar": "met", "least_change_taken_as_resolved": "12%"}, "Young's modulus": {"bar": "missed, with an error in a change of 21% (23% among films), against a bar of 11% and 64% for predicting no change", "least_change_taken_as_resolved": "26%"}, "refractive index": {"bar": "missed, with an error in a change of 4.1% among films, against a bar of 3.5% and 19% for predicting no change", "least_change_taken_as_resolved": "7%"}, "dielectric constant κ": {"bar": "missed, with an error in a change of 37% (45% among films), against a bar of 15% and 90% for predicting no change", "least_change_taken_as_resolved": "57%"}, "mean bond length": {"bar": "missed, with an error in a change of 2.7% among films, against a bar of 2% and 22% for predicting no change", "least_change_taken_as_resolved": "4%"}, "mean coordination number": {"bar": "missed, with an error in a change of 13% (15% among films), against a bar of 10% and 69% for predicting no change", "least_change_taken_as_resolved": "17%"}}}, "density_g_per_cm3": {"mean": 7.346, "standard_error": 0.061, "cells": 6}, "youngs_modulus_gpa": {"mean": 137.358, "standard_error": 6.823, "cells": 5}, "refractive_index": {"mean": 2.114, "standard_error": 0.01, "cells": 4}, "static_dielectric_constant": {"mean": 16.514, "standard_error": 0.95, "cells": 4}, "mean_coordination": {"mean": 5.995, "standard_error": 0.039, "cells": 6}, "mean_bond_length_angstrom": {"mean": 2.08, "standard_error": 0.001, "cells": 6}, "formation_energy_ev_per_atom": {"mean": -2.267, "standard_error": 0.007, "cells": 6}, "reuss_lower_bound_on_youngs_modulus_gpa": 120.524, "neighbours": {"Hf": {"O": {"number": 6.481, "median_distance_angstrom": 2.119}}, "O": {"Hf": {"number": 0.879, "median_distance_angstrom": 2.119}, "Sn": {"number": 2.118, "median_distance_angstrom": 2.064}}, "Sn": {"O": {"number": 5.814, "median_distance_angstrom": 2.064}}}, "notes_on_the_results": {"remarks": ["1 of the 6 melts showed Bragg peaks at first, and ended amorphous only when cooled again, faster.", "Cell 4 gave no elastic constants. They came out unstable, which this method's noise can cause.", "HSE06's highest filled and lowest empty levels at Γ, which may be a defect's, lie 3.07, 2.69, 3.04, 2.88 eV apart in the cells. It puts the six levels on each side of the gap 1.12 eV further apart, on average, than r²SCAN does.", "No Tauc gap is given, since the fitted line ends below the cells' lowest transitions.", "The cells' own indices are 2.133, 2.095, 2.099, 2.129, and those cells' mean density is 7.322 g/cm³."]}, "run_times": ["r²SCAN response to a field in our DFT code, 4 runs (99 to 102 atoms): 30 to 39 s each on one H100."]}